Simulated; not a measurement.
{"formula": "Rb4Hg2O", "space_group": "C2/m", "property": "plasma frequency and Fermi velocity", "method": {"name": "r²SCAN", "program": "The DFT code and BoltzTraP2 26.3.1", "known_error": "In our tests on 28 metals, its plasma frequencies missed the measured ones by 13% in the median and were mostly too high, most of all in the magnets Fe and FeSn, at 1.7 and 2.6 times the measured."}, "notes": ["BoltzTraP2 interpolated the bands from 1567 irreducible k-points. The sums over the Fermi surface are at 300 K, without spin–orbit coupling. The plasma frequency is Drude's, unscreened. All electrons are taken to have one mean free path λ, which isn't calculated. Correlations that make electrons heavier are left out."], "values": {"plasma_frequency_eV": 1.91, "rms_fermi_velocity_1e5_m_per_s": 4.33, "resistivity_times_mean_free_path_1e-16_ohm_m2": 62.4, "lowest_plasma_frequency_eV": 0.9, "highest_plasma_frequency_eV": 2.89, "resistivity_times_mean_free_path_along_best_axis_1e-16_ohm_m2": 28.4, "resistivity_times_mean_free_path_along_worst_axis_1e-16_ohm_m2": 205}, "structure": {"cell": {"a": 17.376, "b": 4.268, "c": 7.291, "beta": 90.63}, "sites": [["Rb", "4i", 0.1459, 0, 0.8781], ["Rb", "4i", 0.4591, 0, 0.7677], ["Hg", "4i", 0.2146, 0, 0.3874], ["O", "2a", 0, 0, 0]], "relaxed_in": "r²SCAN", "starting_structure": "a calculated one from the Alexandria database"}, "ground_state": {"method": "r²SCAN", "program": "dft", "energy_above_hull_meV_per_atom": 36, "magnetic_order": "none"}, "notes_on_the_results": {"notes": ["The plasma frequency is 2.89 eV along b, 1.34 at 32° from c and 0.90 at 10° from [101], with a root mean square of 1.91. On their own k-mesh, these sums have 0.29 states per eV and atom at the Fermi level.", "The resistivity times λ is 28.4 × 10⁻¹⁶ Ω m² along b, 125 at 32° from c and 205 at 10° from [101], with a harmonic mean of 62.4."]}, "run_times": {"this_property": ["r²SCAN single point with band energies, 7 runs (7 atoms, 162 k-points): from 10 s (bands at 320 k-points) to 33 s (bands at 1,567 k-points) on 16 vCPUs, summing to 2.1 min.", "BoltzTraP2, band interpolation and Boltzmann transport, 4 runs (7 atoms, 3 bands): from 2 s (82 irreducible k-points) to 9 s (1,567 irreducible k-points) on 4 vCPUs (Intel Xeon), summing to 16 s.", "Together these used 35 vCPU-minutes."]}}